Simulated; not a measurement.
{"material": "amorphous SiO₂/largely crystalline HfO₂ with an oxide layer of 50% Ca and 50% Mg", "family": "dipole layers between amorphous silica and largely crystalline hafnia", "design": {"dopant": "Mg", "codopant": "Ca", "share": 50}, "added_cations_1e14_per_cm2": {"Ca": 3.63, "Mg": 3.63}, "method": "Learned potentials made this structure. NEP89 quenched the two films, and PET-MAD relaxed them, and then, with every mass set to 25 u, melted the middle of the stack at 5000 K, held it at 3200 K for 4.5 ps, cooled it to 1400 K in 9 ps and then to 100 K, and relaxed it. r²SCAN at 500 eV (PAW, Γ point, dipole correction) then relaxed it for up to 12 steps, towards 0.12 eV/Å. Atoms tagged 0 stayed where the potentials put them, and those tagged 2 moved as one body. The undoped stacks' and crystalline oxides' values were calculated beforehand in the DFT code, with the same PAW files. A threshold shift is the vacuum step of a blank, which is the same stack with a layer of HfO₂, less this stack's.", "check_against_measurements": "This method missed its check: for six elements, differences between mean shifts were 0.32 V off, where 0.25 was allowed and predicting no change gives 0.44. That supports a large change's direction, and not its size. The other quantities are unchecked. No measured shift was compared for Ca.", "limits": "There is no silicon channel, gate metal or fixed charge, and the layer was put at the interface by hand. The potentials have no explicit long-range electrostatics. PET-MAD's energies favour large dipoles more than r²SCAN's do, so it probably exaggerates differences between layers. The slab's free faces can set its gap. The melt's height is fixed by an assumed volume for each oxide, which the added thickness mostly repeats.", "note": "This is one small glass. Its step scatters from glass to glass by 0.6 to 1.2 V, depending on the layer, so only the mean of many is a prediction. A state's shares are as the DFT code divides it among the atoms, and another division would give other shares.", "zero_of_the_shifts": "The blank only adds HfO₂ to HfO₂, which should shift nothing, yet its vacuum step lies 0.26 ± 0.05 V from that of the stack with no layer, for an unknown cause. So the zero of these shifts is unsure by about that much, and those from the blank were mostly more negative than the measured ones.", "threshold_shift_of_all_cells_V": {"mean": -0.598, "standard_error": 0.076, "cells": 128, "mean_from_the_stack_with_no_layer": -0.333}, "r2SCAN": {"vacuum_step_hafnia_less_silica_eV": 0.321, "slab_gap_eV": 2.679, "highest_filled_state_shares": {"O": 0.94, "Si": 0.0, "Hf": 0.02, "Ca": 0.01, "Mg": 0.02}, "lowest_empty_state_shares": {"O": 0.49, "Si": 0.49, "Hf": 0.0, "Ca": 0.0, "Mg": 0.01}, "threshold_shift_V": -1.205, "largest_force_left_eV_per_angstrom": 0.102, "dopants": {"Ca": {"effective_coordination_number": 4.34, "oxygen_bond_angstrom": 2.344, "share_of_its_oxygens_on_Si": 0.47, "share_of_its_oxygens_on_Hf": 0.53}, "Mg": {"effective_coordination_number": 3.68, "oxygen_bond_angstrom": 2.0, "share_of_its_oxygens_on_Si": 0.36, "share_of_its_oxygens_on_Hf": 0.64}}, "Si_O_Si_bridges": 44, "oxygens_on_one_Si": 7, "O_O_bonds": 0}, "structure_from_the_learned_potentials": {"cell_angstrom": [10.5, 10.5, 28.0], "elements": "O Si O O O O Si O O O Si O O Si O O Si Si Si O O Si O O O Si Si O Si O O O Si O O Si Si O O Si O Si O Si O O O O Si Si O O Si O O Si O O Si O O O O O O O Si O O O Si O O O Hf O O O O O Hf O O Hf O O Hf O O O Hf O O O Hf O O O Hf O Hf O O O O O O O O O O O Hf O O Hf Hf Hf O O Hf O O Hf Hf Hf Hf Hf Hf Hf O O O Hf Hf Hf O O O O O O Hf O Ca Mg Mg O O O O Ca Ca Ca O Mg O O O Mg", "tags": "0100100010110011011101001011001101001001100010000001001000010111011011111122122211121122122121122121112221121222221121222221212221111111211112121111111111111111", "positions_angstrom": [[7.891, 5.193, 6.284], [9.919, 2.181, 11.368], [6.822, 0.282, 8.014], [1.609, 0.13, 7.965], [2.621, 0.647, 11.006], [0.536, 1.276, 5.843], [8.693, 3.921, 6.948], [8.406, 7.182, 7.986], [1.966, 8.391, 11.73], [0.491, 7.145, 7.878], [8.938, 4.639, 10.048], [7.978, 1.874, 9.712], [2.058, 3.404, 5.334], [9.74, 7.282, 8.924], [9.543, 6.117, 10.048], [6.751, 8.827, 10.063], [4.563, 2.6, 8.223], [3.459, 7.867, 11.402], [3.454, 4.908, 11.48], [7.45, 4.52, 10.733], [5.439, 8.671, 7.717], [0.286, 8.523, 11.596], [3.94, 5.146, 5.196], [1.858, 6.798, 5.605], [3.104, 5.18, 9.881], [4.308, 0.776, 5.894], [6.13, 5.484, 10.793], [0.24, 10.14, 11.927], [6.03, 9.64, 8.868], [7.02, 7.79, 5.811], [3.563, 6.427, 12.151], [2.218, 0.274, 13.611], [7.302, 1.797, 8.28], [10.214, 8.425, 10.033], [4.41, 7.724, 5.45], [0.564, 7.515, 6.282], [6.362, 8.439, 11.634], [9.622, 7.086, 5.654], [4.414, 2.258, 5.146], [1.524, 0.634, 12.242], [0.7, 2.035, 12.377], [1.221, 1.483, 8.767], [6.127, 2.892, 8.321], [3.434, 6.524, 5.932], [5.069, 4.482, 11.503], [3.928, 3.719, 7.268], [5.436, 10.142, 5.537], [4.317, 1.161, 7.486], [8.194, 6.815, 6.405], [3.628, 3.622, 5.679], [8.135, 2.38, 6.996], [2.48, 3.979, 12.233], [0.884, 2.815, 6.264], [3.536, 6.479, 7.541], [0.165, 1.533, 9.906], [1.424, 10.497, 6.343], [8.848, 4.271, 8.509], [2.868, 0.084, 5.606], [5.616, 8.594, 6.101], [9.884, 3.747, 10.966], [0.703, 9.109, 6.024], [6.507, 6.778, 11.676], [5.19, 1.48, 11.81], [4.837, 10.435, 9.684], [10.112, 3.799, 6.175], [3.803, 2.358, 9.635], [3.953, 6.305, 9.065], [1.507, 2.741, 7.78], [5.537, 5.922, 9.332], [4.726, 8.737, 11.948], [4.181, 1.062, 10.646], [3.636, 7.718, 9.799], [0.052, 8.292, 18.131], [5.294, 9.102, 17.997], [10.181, 0.621, 21.325], [8.433, 10.004, 21.038], [10.118, 0.769, 19.2], [6.681, 9.682, 22.85], [8.432, 7.281, 20.846], [8.429, 2.031, 20.839], [10.185, 4.456, 16.863], [5.104, 6.397, 16.901], [1.451, 5.503, 17.246], [4.93, 8.535, 22.427], [10.146, 6.033, 19.256], [8.481, 1.009, 17.187], [1.43, 8.537, 22.431], [1.429, 4.758, 21.041], [4.864, 1.063, 17.148], [4.93, 10.006, 21.036], [8.43, 3.282, 22.425], [4.987, 3.757, 16.938], [8.431, 4.756, 21.038], [3.089, 5.263, 14.997], [8.654, 7.264, 18.585], [3.182, 1.99, 22.794], [3.185, 7.241, 22.803], [2.894, 2.561, 15.089], [6.68, 5.87, 21.33], [3.232, 0.836, 19.256], [9.995, 10.117, 17.427], [1.457, 0.441, 17.451], [4.928, 4.757, 21.039], [6.677, 7.242, 22.798], [6.679, 1.99, 22.792], [3.269, 6.003, 19.27], [8.308, 3.618, 16.979], [4.926, 7.282, 20.843], [2.9, 8.245, 18.242], [4.928, 2.031, 20.838], [10.177, 1.989, 22.797], [1.43, 10.006, 21.038], [3.18, 0.621, 21.324], [1.427, 7.284, 20.848], [8.138, 8.998, 17.679], [8.354, 2.382, 18.702], [8.432, 8.534, 22.429], [2.972, 3.979, 16.532], [3.179, 9.683, 22.851], [1.427, 2.034, 20.841], [4.929, 3.282, 22.424], [10.182, 9.681, 22.854], [10.178, 7.239, 22.807], [1.472, 6.861, 18.699], [10.18, 5.872, 21.332], [1.322, 2.093, 18.705], [1.428, 3.284, 22.427], [6.682, 0.619, 21.323], [3.179, 5.872, 21.331], [6.692, 10.432, 17.202], [8.705, 6.157, 16.922], [3.029, 3.239, 18.529], [6.661, 0.976, 19.116], [6.716, 4.933, 17.115], [4.786, 7.248, 18.619], [4.932, 2.412, 18.683], [6.679, 4.43, 22.852], [6.757, 6.35, 18.953], [1.058, 2.898, 16.733], [10.431, 4.689, 14.883], [10.17, 3.334, 18.793], [10.18, 4.429, 22.854], [3.427, 10.069, 17.629], [3.178, 4.43, 22.854], [8.461, 10.476, 13.888], [6.953, 2.222, 11.314], [1.737, 4.086, 13.969], [3.112, 9.861, 15.707], [6.749, 5.336, 15.092], [7.295, 9.08, 12.705], [10.224, 7.738, 12.873], [4.497, 0.857, 14.57], [1.502, 8.74, 14.466], [8.737, 6.12, 14.34], [6.605, 0.086, 15.256], [4.894, 5.869, 15.015], [8.631, 1.714, 12.209], [6.638, 3.552, 18.866], [10.419, 10.132, 15.43], [1.6, 1.065, 15.496]]}, "structure_after_r2SCAN": {"cell_angstrom": [10.5, 10.5, 28.0], "elements": "O Si O O O O Si O O O Si O O Si O O Si Si Si O O Si O O O Si Si O Si O O O Si O O Si Si O O Si O Si O Si O O O O Si Si O O Si O O Si O O Si O O O O O O O Si O O O Si O O O Hf O O O O O Hf O O Hf O O Hf O O O Hf O O O Hf O O O Hf O Hf O O O O O O O O O O O Hf O O Hf Hf Hf O O Hf O O Hf Hf Hf Hf Hf Hf Hf O O O Hf Hf Hf O O O O O O Hf O Ca Mg Mg O O O O Ca Ca Ca O Mg O O O Mg", "tags": "0100100010110011011101001011001101001001100010000001001000010111011011111122122211121122122121122121112221121222221121222221212221111111211112121111111111111111", "positions_angstrom": [[7.891, 5.193, 6.284], [9.918, 2.187, 11.31], [6.822, 0.282, 8.014], [1.609, 0.13, 7.965], [2.498, 0.745, 10.667], [0.536, 1.276, 5.843], [8.693, 3.921, 6.948], [8.406, 7.182, 7.986], [2.049, 8.456, 11.535], [0.491, 7.145, 7.878], [8.963, 4.641, 10.044], [7.945, 1.87, 9.721], [2.058, 3.404, 5.334], [9.74, 7.282, 8.924], [9.56, 6.123, 10.044], [6.772, 8.8, 10.006], [4.563, 2.6, 8.223], [3.54, 7.87, 11.325], [3.47, 4.897, 11.378], [7.484, 4.51, 10.722], [5.439, 8.671, 7.717], [0.359, 8.51, 11.478], [3.94, 5.146, 5.196], [1.858, 6.798, 5.605], [3.167, 5.192, 9.786], [4.308, 0.776, 5.894], [6.168, 5.458, 10.744], [0.253, 10.117, 11.812], [6.03, 9.64, 8.868], [7.02, 7.79, 5.811], [3.524, 6.421, 12.05], [2.43, 0.215, 13.266], [7.302, 1.797, 8.28], [10.207, 8.459, 9.958], [4.41, 7.724, 5.45], [0.564, 7.515, 6.282], [6.438, 8.414, 11.583], [9.622, 7.086, 5.654], [4.414, 2.258, 5.146], [1.541, 0.616, 12.044], [0.716, 1.99, 12.294], [1.221, 1.483, 8.767], [6.127, 2.892, 8.321], [3.434, 6.524, 5.932], [5.087, 4.493, 11.47], [3.928, 3.719, 7.268], [5.436, 10.142, 5.537], [4.317, 1.161, 7.486], [8.194, 6.815, 6.405], [3.628, 3.622, 5.679], [8.135, 2.38, 6.996], [2.47, 3.888, 11.964], [0.884, 2.815, 6.264], [3.536, 6.479, 7.541], [0.068, 1.569, 9.818], [1.424, 10.497, 6.343], [8.848, 4.271, 8.509], [2.868, 0.084, 5.606], [5.616, 8.594, 6.101], [9.917, 3.765, 10.962], [0.703, 9.109, 6.024], [6.51, 6.758, 11.62], [5.135, 1.421, 11.789], [4.827, 10.43, 9.662], [10.112, 3.799, 6.175], [3.891, 2.438, 9.656], [4.05, 6.301, 9.021], [1.507, 2.741, 7.78], [5.62, 5.869, 9.257], [4.804, 8.712, 11.934], [4.153, 1.082, 10.574], [3.804, 7.727, 9.742], [0.412, 8.124, 17.669], [5.652, 8.954, 17.583], [10.56, 0.462, 20.868], [8.813, 9.846, 20.582], [10.485, 0.613, 18.754], [7.061, 9.524, 22.393], [8.812, 7.123, 20.39], [8.808, 1.873, 20.382], [10.537, 4.372, 16.566], [5.48, 6.258, 16.464], [1.858, 5.374, 16.821], [5.31, 8.377, 21.971], [10.512, 5.852, 18.759], [8.839, 0.857, 16.731], [1.809, 8.379, 21.974], [1.809, 4.6, 20.584], [5.213, 0.917, 16.723], [5.31, 9.847, 20.579], [8.809, 3.124, 21.968], [5.351, 3.602, 16.524], [8.811, 4.598, 20.582], [3.446, 5.109, 14.586], [9.01, 7.122, 18.156], [3.561, 1.832, 22.338], [3.565, 7.083, 22.346], [3.247, 2.425, 14.731], [7.06, 5.712, 20.873], [3.604, 0.685, 18.809], [10.345, 9.965, 17.027], [1.827, 0.298, 17.025], [5.308, 4.599, 20.583], [7.057, 7.084, 22.341], [7.059, 1.832, 22.336], [3.648, 5.85, 18.814], [8.688, 3.48, 16.572], [5.306, 7.124, 20.386], [3.27, 8.089, 17.777], [5.308, 1.873, 20.382], [10.556, 1.83, 22.341], [1.809, 9.848, 20.581], [3.56, 0.462, 20.867], [1.807, 7.126, 20.392], [8.5, 8.851, 17.262], [8.719, 2.222, 18.26], [8.811, 8.376, 21.972], [3.35, 3.855, 16.138], [3.559, 9.525, 22.394], [1.806, 1.875, 20.384], [5.308, 3.124, 21.968], [10.562, 9.523, 22.397], [10.557, 7.081, 22.35], [1.859, 6.728, 18.267], [10.559, 5.714, 20.876], [1.695, 1.948, 18.272], [1.808, 3.126, 21.97], [7.062, 0.461, 20.866], [3.559, 5.714, 20.875], [7.039, 10.274, 16.812], [9.016, 6.035, 16.482], [3.388, 3.095, 18.122], [7.032, 0.824, 18.674], [7.073, 4.768, 16.7], [5.158, 7.1, 18.184], [5.289, 2.261, 18.256], [7.059, 4.272, 22.396], [7.124, 6.188, 18.521], [1.391, 2.788, 16.32], [10.716, 4.611, 14.578], [10.536, 3.176, 18.397], [10.559, 4.271, 22.398], [3.794, 9.921, 17.194], [3.558, 4.272, 22.398], [8.773, 10.402, 13.694], [6.944, 2.176, 11.354], [1.911, 3.953, 13.749], [3.479, 9.681, 15.278], [7.077, 5.112, 14.669], [7.477, 9.035, 12.547], [10.371, 7.651, 12.717], [4.814, 0.731, 14.205], [1.834, 8.625, 14.201], [9.052, 6.012, 14.056], [6.9, -0.037, 14.889], [5.249, 5.728, 14.594], [8.655, 1.718, 12.172], [7.004, 3.392, 18.435], [10.755, 10.008, 15.049], [1.904, 0.992, 15.13]]}, "run_times": ["melt and quench of 2 cells with the learned potential PET-MAD, 64 runs (160 atoms): 2,110 to 10,808 s each on 4 vCPUs (AMD EPYC, Intel Xeon).", "r²SCAN relaxation, 128 runs (160 atoms): 82 to 822 s each on 16 vCPUs (AMD EPYC, Intel Xeon).", "HSE06 single point, 4 runs (160 atoms): 378 to 899 s each on 16 vCPUs (AMD EPYC, Intel Xeon)."]}